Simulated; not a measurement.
{"step": "cyclo[C(CHCH)CHCHCHCH]* → cyclo[C(CHC)CHCHCHCH]* + H*", "face": "Ru(10-11)", "about": "Part of a network of reactions for the thermal atomic layer deposition of Ru on itself. The slab was cut from the crystal at rev-vdW-DF2's lattice (a = 2.711, c = 4.276 Å), and is 6.5 Å thick, with its lowest 50% of atoms held. In rev-vdW-DF2 its surface energy is 10% above that of the lowest face that was tried, (0001). In rev-vdW-DF2's tests of this slab with Cl, CO and an adatom, a finer k-mesh than the energies' moved an energy of adsorption by up to 0.02 eV (1.0%), a wider cell (where the site was the same) by 0.008 eV (0.4%), and more held layers by 0.09 eV (4.8%), where the percentages are of those energies' mean size.", "method": "Plane-wave PAW DFT in our DFT code. rev-vdW-DF2 made the structures and vibrations, from starts that learned potentials proposed, and r²SCAN+rVV10, optB88-vdW and RPBE are single points on those structures. optB88-vdW is close kin to rev-vdW-DF2, so their agreement shows little, and RPBE has no dispersion, so it binds large fragments too weakly. A star marks what is adsorbed. Each fragment is alone in its cell on a clean face, where a film that grows is crowded and rough. Energies are electronic, with no zero-point energy unless they say so. The slab is Ru56, with its lowest 28 atoms held, in a cell of 0.93 nm² by 22.5 Å, with a dipole correction. Its k-mesh is 2×2 shifted for structures and 3×3 for energies, which are extrapolated from a Gaussian smearing of 0.2 eV. Each energy had a search for lower electronic states. rev-vdW-DF2's also tested for a magnet, and the other methods have spin only where it found one. Wavenumbers are with the slab held still, so by the reduced mass the stretch of a bond to one of its atoms is too low, by up to about half where that atom is much the lighter. Reactants and products are each at their lowest found, and apart, from runs that aren't among those timed here. Atoms count as bonded within 1.22 times the sum of their covalent radii plus 0.1 Å, and hollows of different stacking aren't told apart.", "search": "The learned potential PET-MAD began 18 scans and 40 guesses with the bonds half made, and refined the lowest, which it also tried at 24 other places. Another learned potential climbed from 32 copies of the lowest tops. DFT tried 3 of the lowest paths, and a lower one may exist. Moves between sites and conformers are taken to be faster than the step. One calculator jumped between all these structures, which is the likely cause of any warning on its trajectory's energy.", "known_errors": ["Against 15 barriers of small molecules on Ru, Rh, Ir and NiAl, derived from measurements (three are those of functionals that match molecular beams, one of them RPBE), the mean absolute error was 0.41 eV (46% of the mean size) in rev-vdW-DF2, 0.50 (55%) in r²SCAN+rVV10, 0.35 (39%) in optB88-vdW and 0.16 (18%) in RPBE. On average rev-vdW-DF2 put the 7 from the gas 0.56 eV (77%) too low, the 5 splittings on the surface 0.29 eV (31%) too low and the 3 recombinations 0.28 eV (22%) too high. In rev-vdW-DF2, 29 differences between them of over 0.2 eV (0.87 on average) were 58% off, and 86% had the right sign. So rev-vdW-DF2 missed our pass mark (0.2 eV and 25%, with differences under 50% off and 85% right in sign). RPBE met it. Trends between faces are barely tested. No measured case had a halogen, a precursor or a large ligand, or was on Mo or a silicide.", "A random 162 steps were searched again on PET-MAD alone, about three times as hard and from another seed. In rev-vdW-DF2 its top was over 0.1 eV lower (about 14% of a typical barrier) in 24, and that much higher in 11. Only 10 of the lower ones were converged saddles that lead to the products, and those were at most 0.5 eV lower.", "As a test of the program alone, VASP made r²SCAN+rVV10 single points on the same structures for 1099 steps of smaller fragments without spin. Its barriers differed from our DFT code's by a mean 0.004 eV (0.6% of their mean size), and by at most 0.03."], "outcome": "The top is a saddle that was converged on DFT's forces, with a negative curvature along its mode. DFT relaxations from its two sides gave the structures before and after it. Those could stop at 0.05 eV/Å, so either may be a shelf and no true minimum.", "top_above_the_reactants_eV": {"rev-vdW-DF2": 0.4, "r²SCAN+rVV10": 0.4, "optB88-vdW": 0.46, "RPBE": 0.44, "range": "0.06 eV, 14% of their mean size (0.06 eV without RPBE)"}, "reaction_energy_eV": {"rev-vdW-DF2": -0.42, "r²SCAN+rVV10": -0.48, "optB88-vdW": -0.33, "RPBE": -0.38, "range": "0.15 eV, 37% of their mean size (0.15 eV without RPBE)", "signs": "agree"}, "rates": {"about": "By transition-state theory, at kT/h over the highest in free energy of the top and the two sides, with no tunnelling, diffusion or count of equivalent paths. Where two fragments meet, a constant is per site, and is to be multiplied by both coverages. The adsorbate's atoms vibrate harmonically on a rigid slab, with imaginary modes and those under 50 cm⁻¹ raised to that, which understates the entropy of what is loosely bound.", "°C": [200, 300, 400], "forward": {"rev-vdW-DF2_zero_point_change_to_the_top_eV": -0.13, "rev-vdW-DF2_prefactor_over_the_top_at_300_°C_per_s": "9.8e+12", "log10_rate_constant_per_s": {"rev-vdW-DF2": [10.0, 10.6, 11.0], "r²SCAN+rVV10": [10.1, 10.6, 11.0], "optB88-vdW": [9.3, 10.0, 10.5], "RPBE": [9.5, 10.2, 10.7], "range": [0.8, 0.6, 0.5], "range_without_RPBE": [0.8, 0.6, 0.5]}}, "backward": {"rev-vdW-DF2_zero_point_change_to_the_top_eV": -0.03, "rev-vdW-DF2_prefactor_over_the_top_at_300_°C_per_s": "9.6e+12", "log10_rate_constant_per_s": {"rev-vdW-DF2": [4.5, 6.0, 7.1], "r²SCAN+rVV10": [3.9, 5.6, 6.7], "optB88-vdW": [4.8, 6.3, 7.3], "RPBE": [4.5, 6.0, 7.1], "range": [0.9, 0.7, 0.6], "range_without_RPBE": [0.9, 0.7, 0.6]}}}, "in_rev-vdW-DF2": {"apart": {"cyclo[C(CHCH)CHCHCHCH]*": "C to 3 Ru; C to 1 Ru (×6)", "cyclo[C(CHC)CHCHCHCH]*": "C to 4 Ru; C to 1 Ru (×6)", "H*": "H to 3 Ru"}, "along_the_path": {"before": {"eV_against_the_top_on_the_structures_mesh": -0.38, "parting_C1–H2_Å": 1.13, "bonded": "C to 3 Ru; C to 1 Ru (×6)"}, "top": {"eV_against_the_top_on_the_structures_mesh": 0.0, "parting_C1–H2_Å": 1.61, "bonded": "C to 3 Ru; H to 1 Ru; C to 1 Ru (×6)"}, "after": {"eV_against_the_top_on_the_structures_mesh": -0.54, "parting_C1–H2_Å": 2.6, "bonded": "C to 3 Ru; H to 2 Ru; C to 1 Ru (×6)"}}, "at_the_top": {"bonds_to_the_slab_Å": {"C1–Ru(s)": [2.01, 2.09, 2.1], "H2–Ru(s)": [1.68], "C3–Ru(s)": [2.17], "C5–Ru(s)": [2.51], "C6–Ru(s)": [2.17], "C8–Ru(s)": [2.31], "C10–Ru(s)": [2.43], "C12–Ru(s)": [2.13]}, "own_bonds_Å": {"C1–C3": 1.44, "C3–C5": 1.47, "C5–C6": 1.48, "C6–C8": 1.48, "C8–C10": 1.44, "C5–C12": 1.45, "C10–C12": 1.46}, "bader_charge_e": -0.86, "bader_charges_e": {"C1": -0.44, "C3": -0.09, "C5": -0.06, "C6": -0.13, "C8": -0.13, "C10": -0.12, "C12": -0.13}, "work_function_eV": {"clean": 5.2, "with_it": 4.32}, "d_band_centre_of_the_bonded_atoms_when_clean_eV": -1.38, "largest_move_of_a_slab_atom_Å": 0.17, "wavenumbers_cm-1": "852i 91 125 194 241 331 347 369 429 479 510 565 573 608 685 731 734 755 775 796 846 879 948 965 1023 1103 1129 1183 1235 1282 1303 1323 1369 1762 2980 3031 3093 3097 3115", "structure_Å": "C1 0.00 0.00 1.21; H2 -1.00 1.23 1.51; C3 -0.60 -1.14 1.86; H4 -1.58 -1.05 2.36; C5 0.09 -2.43 1.96; C6 -0.56 -3.75 1.90; H7 -1.56 -3.90 2.31; C8 0.50 -4.77 2.08; H9 0.30 -5.74 2.54; C10 1.75 -4.08 2.18; H11 2.68 -4.51 2.55; C12 1.51 -2.64 2.15; H13 2.19 -1.90 2.57; Ru(s) -0.67 1.46 -0.12; Ru(s) -0.69 -1.28 -0.30; Ru(s) 1.62 0.11 0.04; Ru(s) 1.68 -2.62 0.02; Ru(s) -0.71 -3.96 -0.25; Ru(s) 1.55 -5.33 0.10"}}, "run_times": ["a search for a fragment's poses with the learned potential PET-MAD (69 atoms): 400 s on 16 vCPUs (AMD EPYC).", "a search for a step's saddles with the learned potential PET-MAD (69 atoms): 444 s on 16 vCPUs (AMD EPYC).", "rev-vdW-DF2 search for a saddle and its ends in our DFT code, with the learned potential PET-MAD choosing the steps (69 atoms): 439 s on 16 vCPUs (AMD EPYC).", "rev-vdW-DF2 relaxation of a slab in our DFT code (56 atoms): 27 s on 16 vCPUs (AMD EPYC).", "rev-vdW-DF2 single point on a slab in our DFT code, with a search for lower electronic states, 3 runs (56 to 69 atoms): 19 to 666 s each on 16 vCPUs (AMD EPYC, Intel Xeon).", "r²SCAN+rVV10 single point on a slab in our DFT code, with a search for lower electronic states, 2 runs (56 to 69 atoms): 134 to 215 s each on 16 vCPUs (AMD EPYC, Intel Xeon).", "optB88-vdW single point on a slab in our DFT code, with a search for lower electronic states, 2 runs (56 to 69 atoms): 36 to 45 s each on 16 vCPUs (AMD EPYC).", "RPBE single point on a slab in our DFT code, with a search for lower electronic states, 2 runs (56 to 69 atoms): 36 to 65 s each on 16 vCPUs (AMD EPYC, Intel Xeon).", "searches for saddles and their ends with a learned potential, and not DFT (69 atoms): 13 s on one shared H100.", "rev-vdW-DF2 force constants of an adsorbate by finite differences in our DFT code, 3 runs (69 atoms): 251 to 344 s each on 16 vCPUs (AMD EPYC)."]}